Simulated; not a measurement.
{"material": "amorphous SiO₂/largely crystalline HfO₂ with an oxide layer of 75% U and 25% B", "family": "dipole layers between amorphous silica and largely crystalline hafnia", "design": {"dopant": "U", "codopant": "B", "share": 25}, "added_cations_1e14_per_cm2": {"B": 1.81, "U": 5.44}, "method": "Learned potentials made this structure. NEP89 quenched the two films, and PET-MAD relaxed them, and then, with every mass set to 25 u, melted the middle of the stack at 5000 K, held it at 3200 K for 4.5 ps, cooled it to 1400 K in 9 ps and then to 100 K, and relaxed it. r²SCAN at 500 eV (PAW, Γ point, dipole correction) then relaxed it for up to 12 steps, towards 0.12 eV/Å. Atoms tagged 0 stayed where the potentials put them, and those tagged 2 moved as one body. The undoped stacks' and crystalline oxides' values were calculated beforehand in the DFT code, with the same PAW files. A threshold shift is the vacuum step of a blank, which is the same stack with a layer of HfO₂, less this stack's.", "check_against_measurements": "This method missed its check: for six elements, differences between mean shifts were 0.32 V off, where 0.25 was allowed and predicting no change gives 0.44. That supports a large change's direction, and not its size. The other quantities are unchecked. No measured shift was compared for B. No measured shift was compared for U.", "limits": "There is no silicon channel, gate metal or fixed charge, and the layer was put at the interface by hand. The potentials have no explicit long-range electrostatics. PET-MAD's energies favour large dipoles more than r²SCAN's do, so it probably exaggerates differences between layers. The slab's free faces can set its gap. The melt's height is fixed by an assumed volume for each oxide, which the added thickness mostly repeats.", "note": "This is one small glass. Its step scatters from glass to glass by 0.6 to 1.2 V, depending on the layer, so only the mean of many is a prediction. A state's shares are as the DFT code divides it among the atoms, and another division would give other shares.", "zero_of_the_shifts": "The blank only adds HfO₂ to HfO₂, which should shift nothing, yet its vacuum step lies 0.26 ± 0.05 V from that of the stack with no layer, for an unknown cause. So the zero of these shifts is unsure by about that much, and those from the blank were mostly more negative than the measured ones.", "threshold_shift_of_all_cells_V": {"mean": -0.336, "standard_error": 0.064, "cells": 117, "mean_from_the_stack_with_no_layer": -0.076}, "r2SCAN": {"vacuum_step_hafnia_less_silica_eV": -1.073, "slab_gap_eV": 1.71, "highest_filled_state_shares": {"O": 0.95, "Si": 0.0, "Hf": 0.04, "U": 0.0, "B": 0.0}, "lowest_empty_state_shares": {"O": 0.11, "Si": 0.0, "Hf": 0.0, "U": 0.88, "B": 0.0}, "threshold_shift_V": -0.553, "largest_force_left_eV_per_angstrom": 1.203, "dopants": {"B": {"effective_coordination_number": 2.95, "oxygen_bond_angstrom": 1.371, "share_of_its_oxygens_on_Si": 0.33, "share_of_its_oxygens_on_Hf": 0.5}, "U": {"effective_coordination_number": 4.32, "oxygen_bond_angstrom": 1.988, "share_of_its_oxygens_on_Si": 0.08, "share_of_its_oxygens_on_Hf": 0.56}}, "Si_O_Si_bridges": 45, "oxygens_on_one_Si": 6, "O_O_bonds": 0}, "structure_from_the_learned_potentials": {"cell_angstrom": [10.5, 10.5, 30.0], "elements": "O Si O O O O O O O O O O O Si Si Si O O Si Si O O O O Si Si O Si Si O Si O Si O O O O Si O Si Si O O O Si O O O O O Si O O O O O O O Si O Si O Si O O Si Si Si Si O O O O Hf O O O Hf O O O Hf O O Hf O O Hf Hf O O Hf O O O O Hf O O O O Hf Hf O Hf O Hf Hf O Hf O O O Hf O O Hf O O Hf O O O Hf Hf O Hf O O O O Hf Hf O O Hf O O O O O Hf O O O O U O U U O O O O O O U B O O O O B U O O O U O O O O O", "tags": "10011000111011110011001000001110011011000111110101101001111000011100110012112122211122112221111112212122222121121222112122112111221221122111222111111111111111111111111111111", "positions_angstrom": [[7.739, 8.532, 12.066], [8.002, 7.991, 5.977], [7.133, 3.147, 7.348], [8.012, 6.462, 9.352], [1.211, 6.34, 10.45], [8.863, 3.274, 5.44], [6.727, 7.056, 5.59], [1.797, 2.548, 8.427], [10.125, 7.459, 12.192], [7.091, 2.526, 16.949], [3.367, 7.816, 9.927], [3.029, 1.208, 6.513], [9.896, 10.057, 12.103], [5.487, 10.427, 12.058], [9.732, 3.507, 11.609], [3.159, 5.916, 13.791], [7.755, 9.486, 5.315], [6.931, 1.698, 5.091], [4.832, 4.899, 11.392], [2.816, 0.739, 13.267], [6.109, 5.636, 7.723], [7.339, 0.576, 7.451], [10.344, 3.511, 10.098], [2.779, 5.827, 8.328], [5.842, 5.8, 6.136], [6.678, 1.872, 8.218], [9.803, 2.257, 7.896], [6.895, 0.259, 5.893], [4.543, 8.848, 9.403], [2.813, 4.732, 14.8], [0.622, 6.226, 11.961], [10.271, 7.116, 8.108], [10.006, 3.238, 6.577], [3.678, 8.416, 17.537], [5.464, 3.405, 11.536], [5.298, 10.439, 5.895], [5.897, 5.71, 10.49], [6.813, 2.516, 11.282], [10.113, 4.796, 7.023], [2.876, 5.554, 6.729], [8.895, 7.682, 8.766], [7.055, 2.15, 9.726], [8.109, 3.391, 11.72], [5.014, 9.85, 10.601], [9.256, 8.662, 11.584], [0.147, 9.942, 20.708], [8.03, 8.326, 7.562], [3.432, 5.054, 10.603], [1.516, 6.285, 6.144], [4.303, 0.803, 12.699], [0.301, 0.793, 11.61], [4.183, 9.732, 8.06], [6.683, 1.041, 11.964], [0.881, 2.665, 5.928], [4.234, 6.1, 6.005], [9.263, 8.693, 9.961], [0.354, 7.027, 17.986], [1.833, 0.554, 12.011], [2.706, 6.307, 9.843], [3.01, 3.944, 6.535], [10.464, 6.344, 6.684], [6.355, 4.455, 5.321], [4.367, 0.51, 7.098], [10.298, 4.864, 12.259], [0.272, 0.95, 9.991], [6.411, 6.397, 9.129], [2.219, 2.569, 6.847], [7.271, 3.165, 5.735], [0.339, 2.314, 9.126], [5.779, 7.882, 9.025], [9.401, 7.14, 5.678], [5.075, 1.674, 8.001], [7.471, 1.941, 21.357], [9.257, 10.036, 24.481], [5.839, 7.514, 19.252], [9.081, 2.372, 19.2], [5.757, 8.572, 23.088], [9.218, 1.026, 20.757], [2.257, 0.795, 22.901], [2.258, 3.32, 23.089], [7.508, 0.829, 24.857], [7.33, 8.922, 18.759], [1.285, 8.585, 16.064], [0.56, 1.96, 21.278], [7.506, 7.454, 23.378], [4.006, 6.08, 24.849], [6.855, 7.157, 13.816], [5.796, 0.716, 20.772], [2.258, 10.037, 24.482], [4.008, 8.888, 24.909], [9.255, 0.789, 22.898], [4.015, 8.526, 19.706], [5.467, 10.031, 19.002], [7.468, 5.281, 16.498], [3.364, 1.268, 18.761], [7.303, 10.272, 17.308], [9.197, 6.136, 20.842], [4.008, 0.83, 24.852], [2.258, 8.57, 23.09], [5.606, 4.508, 14.938], [5.758, 6.046, 22.896], [2.167, 5.586, 20.74], [4.007, 2.205, 23.382], [9.257, 3.315, 23.093], [5.757, 4.789, 24.478], [7.504, 3.639, 24.908], [4.006, 7.456, 23.379], [2.278, 0.745, 20.702], [7.506, 8.888, 24.904], [2.692, 3.09, 15.853], [3.972, 2.058, 21.119], [0.509, 3.636, 24.908], [2.275, 3.995, 19.328], [5.758, 10.038, 24.481], [9.259, 8.567, 23.09], [0.505, 6.078, 24.858], [0.372, 3.399, 18.787], [4.237, 7.282, 21.292], [9.261, 6.039, 22.897], [4.159, 3.308, 19.282], [2.252, 6.044, 22.899], [4.008, 3.639, 24.907], [9.963, 9.665, 17.999], [5.768, 0.961, 17.436], [0.507, 7.45, 23.383], [8.198, 7.521, 17.416], [5.781, 6.004, 20.642], [2.048, 0.539, 16.806], [0.508, 8.886, 24.909], [7.507, 6.08, 24.849], [1.106, 1.401, 18.874], [2.257, 4.788, 24.481], [7.506, 2.202, 23.383], [0.531, 7.15, 21.258], [7.412, 7.028, 21.389], [0.508, 2.202, 23.382], [5.757, 3.322, 23.087], [4.188, 2.967, 17.148], [0.208, 4.794, 20.387], [9.412, 4.649, 17.955], [5.76, 0.796, 22.9], [9.257, 4.787, 24.481], [0.505, 0.827, 24.853], [4.455, 5.568, 12.825], [2.246, 9.604, 19.399], [2.665, 9.819, 14.112], [9.364, 6.488, 16.414], [4.112, 4.766, 20.818], [7.51, 3.788, 18.343], [5.793, 6.183, 15.488], [10.292, 2.157, 12.32], [9.016, 7.79, 19.699], [5.936, 2.112, 19.224], [4.048, 10.03, 21.09], [4.696, 0.151, 15.952], [5.779, 9.194, 13.094], [0.479, 8.451, 19.344], [6.812, 8.252, 13.047], [1.131, 3.34, 16.943], [10.377, 5.609, 15.25], [1.887, 6.394, 12.945], [3.748, 7.119, 14.729], [2.172, 1.036, 18.072], [10.45, 10.035, 15.918], [2.449, 1.908, 14.267], [9.363, 8.513, 15.274], [7.712, 4.851, 20.118], [3.396, 9.111, 15.833], [5.8, 7.85, 16.18], [5.608, 4.74, 18.764], [7.663, 10.161, 20.336], [9.603, 1.091, 15.641], [2.472, 7.055, 19.508]]}, "structure_after_r2SCAN": {"cell_angstrom": [10.5, 10.5, 30.0], "elements": "O Si O O O O O O O O O O O Si Si Si O O Si Si O O O O Si Si O Si Si O Si O Si O O O O Si O Si Si O O O Si O O O O O Si O O O O O O O Si O Si O Si O O Si Si Si Si O O O O Hf O O O Hf O O O Hf O O Hf O O Hf Hf O O Hf O O O O Hf O O O O Hf Hf O Hf O Hf Hf O Hf O O O Hf O O Hf O O Hf O O O Hf Hf O Hf O O O O Hf Hf O O Hf O O O O O Hf O O O O U O U U O O O O O O U B O O O O B U O O O U O O O O O", "tags": "10011000111011110011001000001110011011000111110101101001111000011100110012112122211122112221111112212122222121121222112122112111221221122111222111111111111111111111111111111", "positions_angstrom": [[7.785, 8.444, 12.207], [8.002, 7.991, 5.977], [7.133, 3.147, 7.348], [8.034, 6.443, 9.33], [1.218, 6.382, 10.434], [8.863, 3.274, 5.44], [6.727, 7.056, 5.59], [1.797, 2.548, 8.427], [10.272, 7.598, 12.208], [7.521, 2.614, 16.952], [3.387, 7.835, 9.916], [3.029, 1.208, 6.513], [9.796, 10.166, 12.055], [5.508, 10.445, 12.068], [9.662, 3.609, 11.554], [3.296, 6.186, 13.645], [7.755, 9.486, 5.315], [6.931, 1.698, 5.091], [4.87, 4.925, 11.367], [2.878, 1.021, 13.329], [6.109, 5.636, 7.723], [7.339, 0.576, 7.451], [10.31, 3.568, 10.058], [2.779, 5.827, 8.328], [5.842, 5.8, 6.136], [6.678, 1.872, 8.218], [9.803, 2.257, 7.896], [6.895, 0.259, 5.893], [4.575, 8.851, 9.397], [3.445, 5.197, 14.91], [0.62, 6.269, 11.938], [10.271, 7.116, 8.108], [10.006, 3.238, 6.577], [4.526, 9.069, 17.398], [5.416, 3.404, 11.531], [5.298, 10.439, 5.895], [5.941, 5.673, 10.442], [6.783, 2.534, 11.285], [10.113, 4.796, 7.023], [2.876, 5.554, 6.729], [8.895, 7.682, 8.766], [7.009, 2.143, 9.733], [8.046, 3.473, 11.659], [5.093, 9.79, 10.63], [9.261, 8.708, 11.618], [0.725, 10.33, 20.619], [8.03, 8.326, 7.562], [3.443, 5.119, 10.647], [1.516, 6.285, 6.144], [4.284, 0.814, 12.603], [0.259, 0.899, 11.68], [4.183, 9.732, 8.06], [6.696, 1.06, 11.98], [0.881, 2.665, 5.928], [4.234, 6.1, 6.005], [9.203, 8.679, 9.992], [0.636, 7.299, 17.797], [1.747, 0.686, 12.233], [2.714, 6.334, 9.834], [3.01, 3.944, 6.535], [10.464, 6.344, 6.684], [6.355, 4.455, 5.321], [4.367, 0.51, 7.098], [10.168, 4.996, 12.181], [0.339, 1.017, 10.05], [6.438, 6.399, 9.106], [2.219, 2.569, 6.847], [7.271, 3.165, 5.735], [0.339, 2.346, 9.134], [5.798, 7.878, 9.007], [9.401, 7.14, 5.678], [5.075, 1.674, 8.001], [7.89, 2.281, 21.243], [9.668, 10.39, 24.386], [6.201, 7.764, 19.22], [9.6, 2.6, 19.09], [6.167, 8.927, 22.993], [9.646, 1.29, 20.693], [2.667, 1.15, 22.806], [2.668, 3.675, 22.994], [7.918, 1.184, 24.762], [7.729, 9.082, 18.822], [2.189, 8.947, 16.442], [0.954, 2.336, 21.171], [7.916, 7.808, 23.283], [4.416, 6.434, 24.754], [6.831, 7.242, 14.1], [6.192, 1.088, 20.709], [2.668, 10.392, 24.388], [4.419, 9.242, 24.814], [9.666, 1.144, 22.803], [4.432, 8.879, 19.618], [5.962, 10.318, 19.099], [7.689, 5.246, 16.464], [4.173, 1.57, 18.306], [7.615, 10.286, 17.257], [9.619, 6.464, 20.742], [4.418, 1.184, 24.758], [2.668, 8.925, 22.995], [6.272, 4.014, 14.423], [6.168, 6.401, 22.801], [2.687, 6.027, 20.644], [4.417, 2.559, 23.287], [9.667, 3.67, 22.998], [6.168, 5.144, 24.383], [7.914, 3.994, 24.813], [4.416, 7.811, 23.284], [2.621, 0.973, 20.675], [7.916, 9.242, 24.809], [2.884, 3.436, 15.807], [4.38, 2.36, 20.941], [0.919, 3.991, 24.813], [2.748, 4.515, 19.21], [6.168, 10.393, 24.386], [9.669, 8.921, 22.995], [0.915, 6.432, 24.763], [0.849, 3.776, 18.839], [4.504, 7.538, 21.178], [9.671, 6.394, 22.802], [4.565, 3.67, 19.145], [2.662, 6.399, 22.804], [4.418, 3.994, 24.812], [10.623, 10.088, 17.907], [6.185, 1.079, 17.367], [0.917, 7.805, 23.288], [8.384, 7.721, 17.289], [6.237, 6.265, 20.593], [2.49, 1.268, 16.663], [0.918, 9.241, 24.814], [7.917, 6.435, 24.754], [1.971, 1.945, 18.894], [2.667, 5.143, 24.386], [7.916, 2.557, 23.288], [0.985, 7.536, 21.119], [7.838, 7.435, 21.268], [0.918, 2.556, 23.287], [6.167, 3.676, 22.992], [4.505, 3.714, 16.922], [0.68, 5.167, 20.376], [9.682, 4.981, 18.064], [6.17, 1.15, 22.806], [9.668, 5.142, 24.386], [0.915, 1.182, 24.758], [4.638, 5.725, 12.786], [2.73, 9.993, 19.182], [2.799, 10.253, 14.365], [9.576, 6.706, 16.31], [4.569, 5.055, 20.755], [7.936, 3.939, 18.366], [5.873, 5.456, 15.377], [10.212, 2.288, 12.303], [9.487, 8.108, 19.561], [6.376, 2.423, 19.112], [4.403, 10.327, 21.048], [5.209, 0.349, 15.671], [5.838, 9.261, 13.199], [0.988, 8.738, 19.147], [6.854, 8.241, 13.206], [1.407, 3.881, 16.945], [10.507, 5.713, 15.177], [1.891, 6.19, 12.919], [3.662, 7.677, 14.21], [2.862, 1.485, 17.93], [11.328, 10.165, 15.857], [2.715, 2.408, 14.072], [10.181, 8.547, 15.297], [8.106, 5.128, 20.199], [4.257, 9.093, 15.532], [5.346, 6.957, 16.343], [6.09, 4.996, 18.753], [8.155, 10.452, 20.284], [10.37, 0.97, 15.117], [2.871, 7.451, 19.271]]}, "run_times": ["melt and quench of 2 cells with the learned potential PET-MAD, 64 runs (173 atoms): 2,401 to 6,276 s each on 4 vCPUs (AMD EPYC, Intel Xeon).", "r²SCAN relaxation, 126 runs (173 atoms): 574 to 7,458 s each on 16 vCPUs (AMD EPYC, Intel Xeon).", "HSE06 single point, 4 runs (173 atoms): 693 to 2,666 s each on 16 vCPUs (AMD EPYC, Intel Xeon)."]}